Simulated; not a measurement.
{"formula": "SrFeGa3", "space_group": "Pm-3m", "property": "plasma frequency and Fermi velocity", "method": {"name": "r²SCAN", "program": "The DFT code and BoltzTraP2 26.3.1", "known_error": "In our tests on 28 metals, its plasma frequencies missed the measured ones by 13% in the median and were mostly too high, most of all in the magnets Fe and FeSn, at 1.7 and 2.6 times the measured."}, "notes": ["BoltzTraP2 interpolated the bands from 104 irreducible k-points. The sums over the Fermi surface are at 300 K, without spin–orbit coupling. The plasma frequency is Drude's, unscreened. All electrons are taken to have one mean free path λ, which isn't calculated. Correlations that make electrons heavier are left out.", "These are the figures of the magnetic order that is given, and can change much with that order.", "The remaining notes are on the crystal's structure and ground state.", "r²SCAN puts the magnetic metals Cr, Fe and Co too low in energy beside many of their compounds, so one that has been made can seem unstable, most of all where that element is among its competing phases.", "r²SCAN can give a metal moments that are too large, or that the real one lacks, and can choose the wrong order."], "structure": {"cell": {"a": 4.655}, "sites": [["Sr", "1a", 0, 0, 0], ["Fe", "1b", 0.5, 0.5, 0.5], ["Ga", "3c", 0, 0.5, 0.5]], "relaxed_in": "r²SCAN", "starting_structure": "a calculated one from the Alexandria database"}, "values": {"plasma_frequency_eV": 2.22, "rms_fermi_velocity_1e5_m_per_s": 3.01, "resistivity_times_mean_free_path_1e-16_ohm_m2": 31.4}, "ground_state": {"method": "r²SCAN", "program": "dft", "energy_above_hull_meV_per_atom": 154, "magnetic_order": "antiferromagnetic"}, "notes_on_the_results": {"notes": ["On their own k-mesh, these sums have 0.42 states per eV and atom at the Fermi level."]}, "run_times": {"this_property": ["r²SCAN single point with band energies (10 atoms, 432 k-points, bands at 20 k-points, spin-polarised): 18 s on 4 vCPUs (AMD EPYC).", "r²SCAN single point with band energies, 4 runs (10 atoms, 432 k-points, spin-polarised): from 11 s (bands at 45 k-points) to 36 s (bands at 320 k-points) on 16 vCPUs (AMD EPYC), summing to 98 s.", "BoltzTraP2, band interpolation and Boltzmann transport, 3 runs (10 atoms): from 2 s (4 bands, 20 irreducible k-points) to 3 s (6 bands, 104 irreducible k-points) on 4 vCPUs (Intel Xeon), summing to 8 s.", "Together these used 28 vCPU-minutes."]}}